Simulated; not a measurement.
{"series": "Capture at the levels of Se_Si–O_i in silicon", "what_changes": "the charge", "about": "These values are gathered from the members' own records, and the series may have further members that aren't given here. A pair of members is compared in the methods that have both. The methods disagree on it if two put it in opposite orders, each by more than any stated margin, and it's otherwise too close to tell if one is within that margin. Signs are counted likewise. A percentage is null where the mean size is within the margin. Agreement between methods doesn't show that they're right.", "quantities": [{"quantity": "the level above the valence band, in eV", "methods_and_checks": ["DFT, in supercells of 120 to 224 sites, with the screened hybrid HSE06, r²SCAN with 1/ε∞ of exact exchange (DD-r²SCAN), the middle-range hybrid HISS and plain r²SCAN. Each has its own band edges and its own curves, along the line between the two charges' minima. A small v is a vacancy. HSE06's levels passed their lab check, missing 55 measured ones, mostly in Si, Ge and GaN, by 0.13 eV on average (10% of the gap), while HISS's and r²SCAN's failed it. HSE06's differences within a host missed by 0.14 eV, nearly their own mean size, its only three in oxides were about 0.4 eV too shallow, and no gate oxide or silicon nitride was checked."], "members": [{"member": "(+2/+1)", "HSE06": 0.59, "DD-r²SCAN": 0.52, "HISS": 0.82, "r²SCAN": 0.27}, {"member": "(+1/0)", "HSE06": 0.96, "DD-r²SCAN": 0.92, "HISS": 1.28, "r²SCAN": 0.63}], "agreement": {"margin": 0.03, "all methods": {"on_each_member's_sign": {"agree": 2, "disagree": 0}, "on_each_pair's_order": {"agree": 1, "disagree": 0}}, "DD-r²SCAN against HSE06": {"on_each_member's_sign": {"agree": 2, "disagree": 0}, "on_each_pair's_order": {"agree": 1, "disagree": 0}, "mean_difference": -0.055, "mean_absolute_difference_as_percent_of_the_mean_size": 7.1, "mean_absolute_difference_in_changes_between_members_as_percent_of_their_mean_size": 8.1}, "HISS against HSE06": {"on_each_member's_sign": {"agree": 2, "disagree": 0}, "on_each_pair's_order": {"agree": 1, "disagree": 0}, "mean_difference": 0.275, "mean_absolute_difference_as_percent_of_the_mean_size": 35.5, "mean_absolute_difference_in_changes_between_members_as_percent_of_their_mean_size": 24.3}, "r²SCAN against HSE06": {"on_each_member's_sign": {"agree": 2, "disagree": 0}, "on_each_pair's_order": {"agree": 1, "disagree": 0}, "mean_difference": -0.325, "mean_absolute_difference_as_percent_of_the_mean_size": 41.9, "mean_absolute_difference_in_changes_between_members_as_percent_of_their_mean_size": 2.7}}}, {"quantity": "the mean of the two charges' relaxation energies, in eV", "methods_and_checks": ["DFT, in supercells of 120 to 224 sites, with the screened hybrid HSE06, r²SCAN with 1/ε∞ of exact exchange (DD-r²SCAN), the middle-range hybrid HISS and plain r²SCAN. Each has its own band edges and its own curves, along the line between the two charges' minima. A small v is a vacancy. These missed their lab check: 20 in HSE06, mostly in GaN, were too large by 0.17 eV on average (53% of their mean), as an offset and not a factor, though changes within a host were good to 28%."], "members": [{"member": "(+2/+1)", "HSE06": 0.04, "DD-r²SCAN": 0.05, "HISS": 0.15, "r²SCAN": 0.04}, {"member": "(+1/0)", "HSE06": 0.02, "DD-r²SCAN": 0.02, "HISS": 0.05, "r²SCAN": 0.02}], "agreement": {"margin": 0.03, "all methods": {"on_each_member's_sign": {"agree": 1, "disagree": 0, "too_close_to_tell": 1}, "on_each_pair's_order": {"agree": 0, "disagree": 0, "too_close_to_tell": 1}}, "DD-r²SCAN against HSE06": {"on_each_member's_sign": {"agree": 1, "disagree": 0, "too_close_to_tell": 1}, "on_each_pair's_order": {"agree": 0, "disagree": 0, "too_close_to_tell": 1}, "mean_difference": 0.005, "mean_absolute_difference_as_percent_of_the_mean_size": null, "mean_absolute_difference_in_changes_between_members_as_percent_of_their_mean_size": null}, "HISS against HSE06": {"on_each_member's_sign": {"agree": 1, "disagree": 0, "too_close_to_tell": 1}, "on_each_pair's_order": {"agree": 0, "disagree": 0, "too_close_to_tell": 1}, "mean_difference": 0.07, "mean_absolute_difference_as_percent_of_the_mean_size": null, "mean_absolute_difference_in_changes_between_members_as_percent_of_their_mean_size": null}, "r²SCAN against HSE06": {"on_each_member's_sign": {"agree": 1, "disagree": 0, "too_close_to_tell": 1}, "on_each_pair's_order": {"agree": 0, "disagree": 0, "too_close_to_tell": 1}, "mean_difference": 0.0, "mean_absolute_difference_as_percent_of_the_mean_size": null, "mean_absolute_difference_in_changes_between_members_as_percent_of_their_mean_size": null}}}]}